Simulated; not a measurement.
{"formula": "AgAlS2", "space_group": "R-3m", "property": "phonon spectrum", "method": {"name": "harmonic phonons by finite displacements in r²SCAN", "program": "The DFT code for the forces and phonopy 4.13 for the interpolation, with our own scripts for the force constants and sums", "known_error": "In our tests of r²SCAN on insulators without moments, the highest optical frequency at Γ, without any longitudinal shift, was typically 1.3% from the measured one (91 crystals) and the entropy at 298 K 1.2% (62), with nine in ten within about 6 and 4%, but one soft polar mode was 30% too low."}, "notes": ["The force constants are from frozen waves at 8 distinct wavevectors, on a superlattice that is at least 14 Å across.", "The LO–TO splitting is from Born charges and ε∞ found by perturbation theory with r²SCAN.", "The optical frequencies at Γ are without the shift of the longitudinal modes.", "The sums over the modes are given whether or not the crystal survives to each temperature, and leave out anharmonicity and thermal expansion.", "An instability between the calculated wavevectors could be missed, as could a weak one to a uniform strain.", "The Debye temperature is that of a Debye spectrum with the same mean frequency, and can lie far from the usual one, which rests on the sound waves.", "The dispersion's lines are in the reciprocal axes of the conventional cell, and run from Γ up to the wave that doubles the primitive cell. A point with * is interpolated, which is least sure for the lowest branches, and can make a real mode imaginary. At ζ = 0 the longitudinal modes have their shift for that direction.", "Wavevectors q are in the reciprocal axes of the conventional cell.", "The remaining notes are on the crystal's structure and ground state.", "r²SCAN puts Cu's and Ag's filled d levels too high, so such a compound's gap is typically 0.6 to 1.1 eV too narrow, and can close."], "caution": "Some of these results are doubtful; see the notes after them.", "values": {"has_imaginary_modes": null, "highest_frequency_cm-1": 497, "optical_frequencies_at_gamma_cm-1": [67, 67, 203, 203, 274, 335, 335, 411, 463], "highest_longitudinal_frequency_at_gamma_cm-1": 497, "frequencies_at_zone_boundary_cm-1": {"q = (0, 0, 3/2)": [18, 18, 47, 47, 150, 210, 210, 212, 331, 331, 426, 494], "q = (0, 1/2, 1)": [23, 46, 122, 154, 188, 214, 295, 330, 337, 352, 356, 425], "q = (1/2, 0, 1/2)": [31, 41, 125, 151, 180, 225, 308, 315, 333, 346, 372, 432]}, "dispersion_cm-1": {"(ζ, 0, 0)": {"ζ = 0": [0, 0, 0, 67, 68, 203, 203, 274, 335, 411, 430, 463], "ζ = 3/8*": [33, 42, 94, 143, 206, 220, 274, 319, 333, 350, 374, 433], "ζ = 3/4": [41, 42, 113, 114, 203, 212, 222, 291, 328, 358, 409, 436], "ζ = 9/8*": [41, 46, 70, 102, 121, 212, 217, 252, 332, 371, 419, 457], "ζ = 3/2": [23, 46, 122, 154, 188, 214, 295, 330, 337, 352, 356, 425]}, "(ζ, ζ, 0)": {"ζ = 0": [0, 0, 0, 67, 68, 203, 203, 274, 335, 411, 430, 463], "ζ = 1/6*": [38, 40, 66, 148, 212, 225, 241, 292, 329, 375, 394, 422], "ζ = 1/4": [35, 38, 105, 186, 214, 255, 283, 299, 326, 341, 391, 405], "ζ = 1/3*": [31, 37, 123, 181, 260, 263, 297, 299, 306, 321, 394, 398], "ζ = 1/2": [23, 46, 122, 154, 188, 214, 295, 330, 337, 352, 356, 425]}, "(0, 0, ζ)": {"ζ = 0": [0, 0, 0, 67, 67, 203, 203, 275, 335, 335, 411, 497], "ζ = 3/8*": [6, 6, 46, 65, 65, 204, 204, 268, 334, 334, 413, 497], "ζ = 3/4*": [12, 12, 58, 58, 90, 207, 207, 251, 333, 333, 419, 496], "ζ = 9/8*": [16, 16, 50, 50, 130, 209, 209, 227, 332, 332, 424, 494], "ζ = 3/2": [18, 18, 47, 47, 150, 210, 210, 212, 331, 331, 426, 494]}}, "density_of_states": {"bin_width_cm-1": 25, "percent_of_modes": [0, 17, 1, 2, 6, 4, 3, 6, 7, 6, 4, 6, 8, 9, 4, 7, 7, 3, 0, 0]}, "mean_frequency_cm-1": 234, "mean_frequency_by_element_cm-1": {"Ag": 81, "Al": 289, "S": 283}, "debye_temperature_of_the_mean_frequency_K": 449, "widest_gap_cm-1": 0, "zero_point_energy_meV_per_atom": 43.5, "vibrational_free_energy_meV_per_atom": {"50 K": 42, "100 K": 38, "200 K": 21, "298 K": -5, "600 K": -127, "1000 K": -346}, "vibrational_entropy_J_per_K_mol_atoms": {"50 K": 5.0, "100 K": 10.9, "200 K": 21.6, "298 K": 29.9, "600 K": 46.1, "1000 K": 58.6}, "isochoric_heat_capacity_J_per_K_mol_atoms": {"50 K": 6.0, "100 K": 11.7, "200 K": 19.1, "298 K": 21.9, "600 K": 24.1, "1000 K": 24.6}, "isochoric_specific_heat_at_298_K_J_per_g_K": 0.441, "mean_on_site_force_constant_N_per_m": {"Ag": 85, "Al": 149, "S": 168}, "rms_displacement_along_one_axis_at_298_K_Å": null, "rms_displacement_along_one_axis_at_0_K_Å": null, "rms_displacement_by_axis_at_298_K_Å": null}, "structure": {"cell": {"a": 3.53, "c": 21.859}, "sites": [["Ag", "3a", 0, 0, 0], ["Al", "3b", 0, 0, 0.5], ["S", "6c", 0, 0, 0.108]], "relaxed_in": "r²SCAN", "starting_structure": "a calculated one from the Alexandria database"}, "ground_state": {"method": "r²SCAN", "program": "dft", "energy_above_hull_meV_per_atom": 57, "magnetic_order": "none"}, "notes_on_the_results": {"notes": ["The zone's boundary is listed only where a wave doubles the cell. The softest mode there has 69% of its kinetic energy on S and 31% on Al, and moves the atoms mostly perpendicular to c.", "The spectrum has no gap wider than 6 cm⁻¹.", "A mode at Γ or on the zone's boundary is too soft, beside the calculation's noise, to be sure of its frequency or that it's real, so the displacements are unsettled and may be far off, and the sums at 50 to 200 K are less sure than the rest.", "The remaining notes are on the crystal's structure and ground state.", "The crystal lies 57 meV per atom above another structure of this formula, a measured one (COD 1509153) in space group I-42d."]}, "run_times": {"this_property": ["r²SCAN single point, 19 runs: from 6 s (4 atoms, 512 k-points) to 81 s (8 atoms, 256 k-points) on 4 vCPUs, summing to 12 min.", "r²SCAN single point, 15 runs (16 atoms, 128 k-points): 13 to 18 s each on 16 vCPUs (AMD EPYC), summing to 3.8 min.", "r²SCAN DFPT permittivity and Born charges with their ground state (4 atoms, 242 k-points, further k-points of its own for the field's response): 49 s on 4 vCPUs (Intel Xeon).", "phonopy, phonon spectrum and thermal properties from given force constants (4 atoms): 2 s on 4 vCPUs (AMD EPYC).", "phonopy, phonon density of states from given force constants (4 atoms): 2 s on 4 vCPUs (AMD EPYC).", "phonopy, phonon dispersion from given force constants (4 atoms): 2 s on 4 vCPUs (AMD EPYC).", "Together these used 1.9 vCPU-hours."]}}